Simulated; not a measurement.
{"material": "amorphous Al₀.₈Si₀.₂O₁.₆ on SiGe", "family": "amorphous insulators on silicon, germanium and other cubic channels", "design": {"channel": "SiGe", "host": "Al", "guest": "Si", "share": 0.2, "nitrogen": 0}, "what": "one cell of amorphous Al₀.₈Si₀.₂O₁.₆", "formula": "Al36O72Si9", "method": "Quenched from the melt with the learned potential PET-MAD, which also gave the vibrations, and relaxed with its cell in r²SCAN (our DFT code). The gap with vibrations is from one snapshot, so its difference from the gap at rest is noisy. A gap is at Γ. It passes over one filled level for every 20 anions, and up to as many empty ones that are spread over fewer than ten atoms. Our DFT code is version 0.2.0, and VASP is version 6.6.1, in our patched build r10. PET-MAD gives forces in two ways, as the gradient of its energy and by a quicker direct prediction, which needn't agree with it. This cell was quenched with the gradient, and the glasses in the method's own check against measurements with the direct forces. The optical permittivity is from r²SCAN in VASP.", "check_against_measurements": {"summary": "This method failed its check, against internal photoemission from one group on 12 channels and photoemission from seven groups on silicon. Between channels, a change in the insulator's conduction edge over the channel's valence edge was 0.68 eV off (root mean square), where 0.5 was allowed and predicting no change gives 0.70. A change of insulator was 0.69 eV off for electrons, against 0.64, and 0.87 for holes, against 0.92. Without silica, both were about twice as far off as predicting no change. Against internal photoemission, the conduction edges of insulators other than silica lay 0.5 eV too low on silicon, on average, and 0.5 eV too high on germanium. Barriers for holes were 0.7 eV too high on average, and Al₂O₃'s and HfO₂'s on silicon 0.9 to 2.3 eV too high. Nine of the alloy channels weren't compared, SiGe among them. The channel's gap, which the barrier for electrons subtracts, is unchecked, as are the density, the permittivity and the bonds.", "properties": {}}, "caveats": ["By our own rule, a cell is partly crystallised if its cations' strongest Bragg peak is over half a perfect crystal's. Glassy ones have 0.15 to 0.4 of it, and some lie between.", "The hybrid's gaps of these glasses can miss those of real films by about 2 eV either way. Silica's is 9.9 eV against a measured 8.9 (Afanas'ev and Stesmans, 2000)."], "quench_ps": 13.8, "partly_crystallised": false, "density_g_cm3": 2.866, "optical_permittivity_zz": 2.616, "gap_ev": {"r2scan": 4.563, "hse06": 5.69, "dielectric_dependent_pbe0": 7.797, "dielectric_dependent_pbe0_with_vibrations": 7.657}, "cations": {"Al": {"anions_around": 4.5, "median_bond_angstrom": 1.807}, "Si": {"anions_around": 4.0, "median_bond_angstrom": 1.61}}, "largest_force_left_ev_angstrom": 0.017, "structure_from_learned_potential": {"lattice_angstrom": [[11.148, 0.0, 0.0], [0.0, 11.148, 0.0], [0.0, 0.0, 11.148]], "sites_fractional": [["Al", 0.983, 0.1933, 0.5941], ["O", 0.7993, 0.8132, 0.3622], ["Al", 0.3883, 0.2773, 0.2128], ["O", 0.7412, 0.4033, 0.5627], ["O", 0.859, 0.4343, 0.3148], ["O", 0.5226, 0.5206, 0.9535], ["O", 0.2369, 0.2459, 0.2239], ["Al", 0.4968, 0.1583, 0.6792], ["O", 0.9744, 0.4703, 0.5361], ["Al", 0.1493, 0.6711, 0.9914], ["O", 0.1175, 0.111, 0.6079], ["O", 0.4724, 0.1395, 0.1974], ["O", 0.7091, 0.8692, 0.6095], ["O", 0.0457, 0.887, 0.7053], ["Al", 0.4089, 0.9888, 0.1723], ["O", 0.6516, 0.0251, 0.0181], ["O", 0.6322, 0.119, 0.6005], ["O", 0.1048, 0.947, 0.9284], ["O", 0.4727, 0.8806, 0.6639], ["O", 0.0185, 0.9053, 0.4319], ["O", 0.9136, 0.1338, 0.2762], ["O", 0.2203, 0.5406, 0.4627], ["O", 0.3855, 0.3966, 0.3131], ["O", 0.9785, 0.0043, 0.0844], ["O", 0.6061, 0.5406, 0.7325], ["Al", 0.2019, 0.5947, 0.7672], ["Si", 0.8728, 0.2606, 0.8288], ["O", 0.5961, 0.7817, 0.8808], ["Al", 0.6042, 0.8673, 0.7385], ["Al", 0.5712, 0.3853, 0.0253], ["Si", 0.3409, 0.5882, 0.5255], ["O", 0.2078, 0.1667, 0.8876], ["Al", 0.2172, 0.3285, 0.8341], ["O", 0.0559, 0.1986, 0.0924], ["O", 0.9557, 0.7948, 0.1814], ["O", 0.115, 0.4564, 0.7962], ["Al", 0.9943, 0.5294, 0.2463], ["Al", 0.7196, 0.4104, 0.2491], ["O", 0.993, 0.6346, 0.3703], ["O", 0.372, 0.392, 0.8305], ["O", 0.158, 0.7786, 0.317], ["Al", 0.0454, 0.8622, 0.0629], ["Al", 0.88, 0.371, 0.4577], ["O", 0.8981, 0.0592, 0.6002], ["Al", 0.6202, 0.869, 0.0231], ["O", 0.6987, 0.0346, 0.2711], ["O", 0.1293, 0.0387, 0.269], ["O", 0.2124, 0.3759, 0.9959], ["Al", 0.0746, 0.5862, 0.4994], ["O", 0.271, 0.9514, 0.7766], ["Al", 0.3553, 0.4625, 0.9743], ["O", 0.3605, 0.6892, 0.2311], ["O", 0.6074, 0.4815, 0.327], ["Al", 0.0686, 0.1034, 0.9544], ["Al", 0.4251, 0.7831, 0.3428], ["Al", 0.1482, 0.2916, 0.3596], ["Al", 0.8637, 0.7092, 0.0696], ["Al", 0.6497, 0.2702, 0.5458], ["Al", 0.052, 0.9618, 0.5724], ["O", 0.3811, 0.7169, 0.48], ["O", 0.7009, 0.4382, 0.0962], ["Al", 0.9892, 0.4826, 0.6964], ["Al", 0.6199, 0.137, 0.1331], ["Al", 0.3324, 0.062, 0.8902], ["O", 0.8816, 0.3704, 0.9226], ["O", 0.5807, 0.8059, 0.3728], ["O", 0.4281, 0.3673, 0.0861], ["O", 0.5306, 0.3113, 0.664], ["O", 0.3477, 0.9254, 0.308], ["O", 0.9529, 0.1482, 0.8657], ["O", 0.3626, 0.1027, 0.6136], ["O", 0.6864, 0.9924, 0.7921], ["O", 0.7333, 0.7996, 0.1113], ["O", 0.4544, 0.4887, 0.519], ["O", 0.4781, 0.1116, 0.829], ["O", 0.9956, 0.7323, 0.9764], ["O", 0.012, 0.2666, 0.4548], ["Al", 0.338, 0.9403, 0.6288], ["O", 0.7805, 0.2232, 0.4432], ["Si", 0.2206, 0.7099, 0.207], ["Si", 0.0214, 0.0905, 0.1917], ["Si", 0.4993, 0.4139, 0.3954], ["O", 0.2211, 0.927, 0.5255], ["O", 0.6107, 0.2359, 0.0019], ["Si", 0.2431, 0.1886, 0.5867], ["Si", 0.7769, 0.1518, 0.3148], ["O", 0.8434, 0.5386, 0.7275], ["O", 0.1385, 0.598, 0.154], ["O", 0.3375, 0.5733, 0.6762], ["O", 0.0803, 0.3945, 0.253], ["O", 0.2539, 0.2302, 0.4523], ["O", 0.9043, 0.5581, 0.119], ["O", 0.708, 0.2466, 0.2243], ["O", 0.7131, 0.6352, 0.543], ["O", 0.5352, 0.8876, 0.1591], ["Al", 0.96, 0.7914, 0.3385], ["Al", 0.1468, 0.3247, 0.1235], ["O", 0.7382, 0.2166, 0.8022], ["O", 0.1756, 0.7412, 0.836], ["Si", 0.1437, 0.8782, 0.8064], ["O", 0.1952, 0.7976, 0.0869], ["Al", 0.6984, 0.7748, 0.4805], ["O", 0.5465, 0.2832, 0.4314], ["Al", 0.6386, 0.1203, 0.8867], ["Al", 0.1893, 0.9255, 0.367], ["Al", 0.4569, 0.4484, 0.7028], ["Al", 0.8228, 0.4837, 0.0062], ["O", 0.3532, 0.0037, 0.0294], ["O", 0.087, 0.6207, 0.6522], ["O", 0.2355, 0.2948, 0.6787], ["O", 0.7651, 0.6198, 0.9509], ["Al", 0.68, 0.8672, 0.257], ["Si", 0.7302, 0.5323, 0.6399], ["O", 0.2697, 0.587, 0.9323], ["Al", 0.6227, 0.6191, 0.8815], ["Al", 0.752, 0.0217, 0.6477], ["O", 0.9379, 0.3054, 0.6992]]}, "structure_after_r2scan": {"lattice_angstrom": [[10.921, 0.031, 0.119], [0.031, 11.254, -0.082], [0.119, -0.082, 11.204]], "sites_fractional": [["Al", 0.9816, 0.1949, 0.5881], ["O", 0.8019, 0.8143, 0.3632], ["Al", 0.387, 0.2738, 0.2111], ["O", 0.7371, 0.4065, 0.5599], ["O", 0.8599, 0.435, 0.3144], ["O", 0.5234, 0.5175, 0.9564], ["O", 0.2334, 0.2388, 0.2227], ["Al", 0.4968, 0.1619, 0.6827], ["O", 0.9714, 0.4721, 0.5369], ["Al", 0.1513, 0.6748, 0.992], ["O", 0.1179, 0.1133, 0.6068], ["O", 0.4728, 0.1378, 0.199], ["O", 0.7125, 0.8699, 0.6082], ["O", 0.0456, 0.8896, 0.7075], ["Al", 0.4063, 0.9892, 0.1731], ["O", 0.6561, 0.0241, 0.0168], ["O", 0.633, 0.1215, 0.5993], ["O", 0.1051, 0.9482, 0.9308], ["O", 0.4742, 0.8746, 0.6657], ["O", 0.0206, 0.9099, 0.4333], ["O", 0.9207, 0.1333, 0.2828], ["O", 0.2191, 0.5373, 0.4638], ["O", 0.3767, 0.3897, 0.3162], ["O", 0.9665, 0.0035, 0.0838], ["O", 0.6002, 0.542, 0.733], ["Al", 0.1988, 0.5948, 0.768], ["Si", 0.8696, 0.2623, 0.8263], ["O", 0.5999, 0.7816, 0.8823], ["Al", 0.6071, 0.8653, 0.7401], ["Al", 0.5715, 0.383, 0.0261], ["Si", 0.3408, 0.5865, 0.5257], ["O", 0.205, 0.1675, 0.8863], ["Al", 0.2149, 0.3282, 0.8331], ["O", 0.0537, 0.194, 0.0918], ["O", 0.9595, 0.7946, 0.184], ["O", 0.1125, 0.4559, 0.7938], ["Al", 0.9973, 0.5318, 0.2468], ["Al", 0.7212, 0.4072, 0.247], ["O", 0.9921, 0.6355, 0.373], ["O", 0.371, 0.392, 0.8313], ["O", 0.1577, 0.7779, 0.319], ["Al", 0.0458, 0.8657, 0.0661], ["Al", 0.8801, 0.3733, 0.4558], ["O", 0.899, 0.0604, 0.5986], ["Al", 0.6242, 0.8697, 0.0246], ["O", 0.7017, 0.0348, 0.2723], ["O", 0.132, 0.0217, 0.2529], ["O", 0.2064, 0.3751, 0.9957], ["Al", 0.0715, 0.5871, 0.5016], ["O", 0.2721, 0.9541, 0.7766], ["Al", 0.3519, 0.461, 0.9751], ["O", 0.3646, 0.69, 0.2303], ["O", 0.6013, 0.4785, 0.3193], ["Al", 0.0632, 0.1036, 0.9518], ["Al", 0.4242, 0.7824, 0.3442], ["Al", 0.157, 0.3001, 0.3612], ["Al", 0.866, 0.7086, 0.0734], ["Al", 0.6476, 0.2716, 0.5439], ["Al", 0.0529, 0.9644, 0.5756], ["O", 0.3792, 0.7139, 0.4796], ["O", 0.7034, 0.4331, 0.0958], ["Al", 0.9863, 0.4822, 0.6961], ["Al", 0.624, 0.1349, 0.1338], ["Al", 0.3305, 0.0627, 0.8921], ["O", 0.8824, 0.3728, 0.9186], ["O", 0.5804, 0.8077, 0.3739], ["O", 0.424, 0.3667, 0.0873], ["O", 0.527, 0.3123, 0.6605], ["O", 0.3481, 0.9239, 0.3091], ["O", 0.9476, 0.1493, 0.8645], ["O", 0.3665, 0.1009, 0.6129], ["O", 0.6853, 0.9939, 0.79], ["O", 0.7363, 0.8011, 0.1132], ["O", 0.4545, 0.4867, 0.5163], ["O", 0.4766, 0.1152, 0.8307], ["O", 0.997, 0.7357, 0.9778], ["O", 0.0162, 0.2719, 0.4538], ["Al", 0.3415, 0.9408, 0.6284], ["O", 0.7827, 0.2252, 0.444], ["Si", 0.2227, 0.7118, 0.206], ["Si", 0.0215, 0.0853, 0.1887], ["Si", 0.4957, 0.4102, 0.3926], ["O", 0.2238, 0.9273, 0.5259], ["O", 0.6103, 0.2331, 0.0066], ["Si", 0.2467, 0.1877, 0.5849], ["Si", 0.7791, 0.1517, 0.3165], ["O", 0.8377, 0.5397, 0.7274], ["O", 0.1403, 0.6016, 0.1537], ["O", 0.3361, 0.5714, 0.6754], ["O", 0.087, 0.399, 0.2535], ["O", 0.2578, 0.2259, 0.4505], ["O", 0.9059, 0.5591, 0.1208], ["O", 0.7136, 0.2441, 0.2241], ["O", 0.7094, 0.6376, 0.5439], ["O", 0.5365, 0.8907, 0.1599], ["Al", 0.9664, 0.7925, 0.34], ["Al", 0.1447, 0.3195, 0.1237], ["O", 0.7317, 0.2205, 0.803], ["O", 0.1799, 0.7435, 0.8349], ["Si", 0.1446, 0.8788, 0.8072], ["O", 0.1993, 0.7987, 0.0875], ["Al", 0.698, 0.7754, 0.4804], ["O", 0.5478, 0.2827, 0.4273], ["Al", 0.6382, 0.1198, 0.889], ["Al", 0.1879, 0.9253, 0.368], ["Al", 0.4542, 0.4486, 0.7033], ["Al", 0.8254, 0.4849, 0.0074], ["O", 0.353, 0.007, 0.0304], ["O", 0.0836, 0.6208, 0.6544], ["O", 0.2402, 0.2936, 0.678], ["O", 0.7651, 0.6187, 0.9554], ["Al", 0.6821, 0.8688, 0.2589], ["Si", 0.7257, 0.5344, 0.6379], ["O", 0.267, 0.5847, 0.9295], ["Al", 0.6228, 0.6181, 0.8835], ["Al", 0.7505, 0.022, 0.6451], ["O", 0.9353, 0.3051, 0.6964]]}, "run_times": ["r²SCAN and HSE06 on the channel's crystal in our DFT code (8 atoms): 40 s on 16 vCPUs (AMD EPYC).", "melt and quench of the insulator on the channel with PET-MAD, 10 runs (247 atoms): 644 to 1,574 s each on 16 vCPUs (AMD EPYC, Intel Xeon).", "r²SCAN relaxation of the stack in our DFT code, 10 runs (247 atoms): 149 to 341 s each on 16 vCPUs (AMD EPYC, Intel Xeon).", "melt, quench and vibrations of the glass with PET-MAD, on its energy's gradient, 6 runs (117 atoms): 5,749 to 5,872 s each on 4 vCPUs (AMD EPYC).", "r²SCAN relaxation of the glass in our DFT code, 6 runs (117 atoms): 71 to 146 s each on 16 vCPUs (AMD EPYC).", "levels of the glass in our DFT code, once with HSE06 and twice with dielectric-dependent PBE0, 6 runs (117 atoms): 137 to 496 s each on 16 vCPUs (AMD EPYC, Intel Xeon)."]}